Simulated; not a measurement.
{"formula": "Mn3Fe2Ge3O12", "space_group": "Ia-3d", "property": "infrared spectrum", "method": {"name": "r²SCAN+U (U = 1.7 eV on Mn and 2.5 eV on Fe), from the harmonic vibrations at Γ and the Born charges, with those charges from Berry phases, and with the electronic permittivity in HSE06", "program": "dft", "known_error": "In our tests of r²SCAN on 200 measured infrared and Raman lines of 41 crystals, half of the frequencies were within 1.6% and nine in ten within 7%, soft ones worst, but no intensity was compared with a measurement; none of those tests was on a magnet."}, "notes": ["In our tests HSE06's electronic permittivity was 5% below the measured one in MnO, and 7 to 25% below PBEsol+U's in four oxides.", "By symmetry, the optical modes are 3A1g + 8Eg + 14T2g, seen in Raman spectra alone; 17T1u, seen in infrared spectra alone; and 5A1u + 5A2g + 5A2u + 10Eu + 14T1g + 16T2u, seen in neither.", "Only a few kinds of bond are examined in naming a mode's motion, so it may also stretch others.", "The lines are at their harmonic, transverse frequencies. Stability away from Γ wasn't calculated. Intensities are areas, averaged over directions and for a mole of the formula as it's written. A relative one has the largest as 100, and is null where symmetry forbids the line. Only the main shares of the kinetic energy are given.", "The remaining notes are on the crystal's structure and ground state.", "In our tests on oxides, the gap in r²SCAN with a U missed measured ones by 0.5 eV on average, and was about as often too wide as too narrow.", "r²SCAN+U can choose the wrong magnetic order, or give one to a crystal that really has none."], "caution": "Some of these results are doubtful; see the notes after them.", "structure": {"cell": {"a": 12.104}, "sites": [["Mn", "24c", 0.125, 0, 0.25], ["Fe", "16a", 0, 0, 0], ["Ge", "24d", 0.375, 0, 0.25], ["O", "96h", 0.0304, 0.0544, 0.6539]], "relaxed_in": "r²SCAN+U (U = 1.7 eV on Mn and 2.5 eV on Fe)", "starting_structure": "a measured one from the Crystallography Open Database"}, "values": {"infrared_active_lines": 17, "strongest_line_cm-1": 699, "its_intensity_km_per_mol": 3075, "total_intensity_km_per_mol": 15101, "highest_polar_longitudinal_frequency_cm-1": 808, "lines": [{"frequency_cm-1": 65, "symmetry": "T1u", "relative_intensity": 5, "raman_active": false, "kinetic_energy": "Mn 28%, O 27%, Ge 26%"}, {"frequency_cm-1": 82, "symmetry": "T1u", "relative_intensity": 2, "raman_active": false, "kinetic_energy": "Mn 52%, O 24%"}, {"frequency_cm-1": 84, "symmetry": "T2u", "relative_intensity": null, "raman_active": false, "kinetic_energy": "Mn 91%"}, {"frequency_cm-1": 86, "symmetry": "T2g", "relative_intensity": null, "raman_active": true, "kinetic_energy": "Mn 83%"}, {"frequency_cm-1": 103, "symmetry": "T1g", "relative_intensity": null, "raman_active": false, "kinetic_energy": "Mn 92%"}, {"frequency_cm-1": 105, "symmetry": "A2u", "relative_intensity": null, "raman_active": false, "kinetic_energy": "O 49%, Fe 30%, Mn 21%"}, {"frequency_cm-1": 111, "symmetry": "T1g", "relative_intensity": null, "raman_active": false, "kinetic_energy": "Mn 87%"}, {"frequency_cm-1": 113, "symmetry": "T1u", "relative_intensity": 16, "raman_active": false, "kinetic_energy": "Mn 78%"}, {"frequency_cm-1": 114, "symmetry": "T2g", "relative_intensity": null, "raman_active": true, "kinetic_energy": "O 57%, Ge 39%", "motion": "shifts GeO₄ groups"}, {"frequency_cm-1": 117, "symmetry": "T2u", "relative_intensity": null, "raman_active": false, "kinetic_energy": "Mn 52%, Fe 26%"}, {"frequency_cm-1": 125, "symmetry": "Eg", "relative_intensity": null, "raman_active": true, "kinetic_energy": "Mn 49%, Ge 35%, O 16%"}, {"frequency_cm-1": 125, "symmetry": "T2u", "relative_intensity": null, "raman_active": false, "kinetic_energy": "Ge 46%, O 24%, Fe 19%", "motion": "shifts GeO₄ groups"}, {"frequency_cm-1": 126, "symmetry": "T1g", "relative_intensity": null, "raman_active": false, "kinetic_energy": "O 50%, Ge 37%", "motion": "shifts GeO₄ groups"}, {"frequency_cm-1": 135, "symmetry": "Eu", "relative_intensity": null, "raman_active": false, "kinetic_energy": "Ge 42%, O 30%, Fe 27%", "motion": "shifts GeO₄ groups"}, {"frequency_cm-1": 137, "symmetry": "A2g", "relative_intensity": null, "raman_active": false, "kinetic_energy": "Mn 60%, Ge 27%"}, {"frequency_cm-1": 139, "symmetry": "T1u", "relative_intensity": 0, "raman_active": false, "kinetic_energy": "Mn 41%, Ge 31%, O 21%"}, {"frequency_cm-1": 145, "symmetry": "T2g", "relative_intensity": null, "raman_active": true, "kinetic_energy": "Mn 47%, O 27%, Ge 26%"}, {"frequency_cm-1": 159, "symmetry": "T2u", "relative_intensity": null, "raman_active": false, "kinetic_energy": "Ge 49%, Mn 25%, O 19%"}, {"frequency_cm-1": 165, "symmetry": "T2g", "relative_intensity": null, "raman_active": true, "kinetic_energy": "Mn 60%, Ge 21%, O 19%"}, {"frequency_cm-1": 168, "symmetry": "T1u", "relative_intensity": 0, "raman_active": false, "kinetic_energy": "O 43%, Fe 28%"}, {"frequency_cm-1": 180, "symmetry": "T1g", "relative_intensity": null, "raman_active": false, "kinetic_energy": "Ge 67%, O 31%", "motion": "shifts GeO₄ groups"}, {"frequency_cm-1": 181, "symmetry": "Eu", "relative_intensity": null, "raman_active": false, "kinetic_energy": "Mn 70%, Fe 25%"}, {"frequency_cm-1": 185, "symmetry": "T2u", "relative_intensity": null, "raman_active": false, "kinetic_energy": "O 66%, Fe 33%", "motion": "turns GeO₄ groups"}, {"frequency_cm-1": 205, "symmetry": "A2u", "relative_intensity": null, "raman_active": false, "kinetic_energy": "Mn 76%, O 22%"}, {"frequency_cm-1": 206, "symmetry": "T1g", "relative_intensity": null, "raman_active": false, "kinetic_energy": "Mn 86%"}, {"frequency_cm-1": 207, "symmetry": "A1u", "relative_intensity": null, "raman_active": false, "kinetic_energy": "Fe 69%, Ge 16%, O 15%"}, {"frequency_cm-1": 211, "symmetry": "T1u", "relative_intensity": 2, "raman_active": false, "kinetic_energy": "O 46%, Fe 31%, Mn 15%"}, {"frequency_cm-1": 216, "symmetry": "T2g", "relative_intensity": null, "raman_active": true, "kinetic_energy": "Ge 52%, O 47%"}, {"frequency_cm-1": 218, "symmetry": "T1u", "relative_intensity": 26, "raman_active": false, "kinetic_energy": "O 49%, Mn 24%, Ge 22%"}, {"frequency_cm-1": 219, "symmetry": "T1g", "relative_intensity": null, "raman_active": false, "kinetic_energy": "O 65%, Ge 24%", "motion": "turns GeO₄ groups"}, {"frequency_cm-1": 220, "symmetry": "T2u", "relative_intensity": null, "raman_active": false, "kinetic_energy": "Fe 53%, O 40%"}, {"frequency_cm-1": 231, "symmetry": "A2g", "relative_intensity": null, "raman_active": false, "kinetic_energy": "O 49%, Mn 31%, Ge 20%", "motion": "shifts GeO₄ groups"}, {"frequency_cm-1": 233, "symmetry": "T2g", "relative_intensity": null, "raman_active": true, "kinetic_energy": "Ge 53%, O 46%", "motion": "shifts GeO₄ groups"}, {"frequency_cm-1": 237, "symmetry": "A1u", "relative_intensity": null, "raman_active": false, "kinetic_energy": "Ge 57%, O 34%", "motion": "shifts GeO₄ groups"}, {"frequency_cm-1": 239, "symmetry": "T1u", "relative_intensity": 84, "raman_active": false, "kinetic_energy": "O 58%, Fe 32%"}, {"frequency_cm-1": 240, "symmetry": "Eu", "relative_intensity": null, "raman_active": false, "kinetic_energy": "Fe 55%, O 30%"}, {"frequency_cm-1": 242, "symmetry": "T2u", "relative_intensity": null, "raman_active": false, "kinetic_energy": "O 48%, Fe 31%"}, {"frequency_cm-1": 245, "symmetry": "T1g", "relative_intensity": null, "raman_active": false, "kinetic_energy": "O 86%", "motion": "turns GeO₄ groups"}, {"frequency_cm-1": 245, "symmetry": "Eg", "relative_intensity": null, "raman_active": true, "kinetic_energy": "Mn 48%, O 30%, Ge 22%"}, {"frequency_cm-1": 267, "symmetry": "T1u", "relative_intensity": 0, "raman_active": false, "kinetic_energy": "Fe 45%, O 35%"}, {"frequency_cm-1": 267, "symmetry": "Eu", "relative_intensity": null, "raman_active": false, "kinetic_energy": "Fe 43%, O 34%"}, {"frequency_cm-1": 275, "symmetry": "Eg", "relative_intensity": null, "raman_active": true, "kinetic_energy": "O 98%", "motion": "turns GeO₄ groups"}, {"frequency_cm-1": 278, "symmetry": "Eu", "relative_intensity": null, "raman_active": false, "kinetic_energy": "O 84%", "motion": "bends GeO₄ groups"}, {"frequency_cm-1": 290, "symmetry": "T1u", "relative_intensity": 45, "raman_active": false, "kinetic_energy": "Fe 52%, O 22%, Ge 15%"}, {"frequency_cm-1": 290, "symmetry": "T2u", "relative_intensity": null, "raman_active": false, "kinetic_energy": "O 67%, Ge 18%"}, {"frequency_cm-1": 291, "symmetry": "T1g", "relative_intensity": null, "raman_active": false, "kinetic_energy": "O 93%"}, {"frequency_cm-1": 294, "symmetry": "Eg", "relative_intensity": null, "raman_active": true, "kinetic_energy": "O 99%", "motion": "bends GeO₄ groups"}, {"frequency_cm-1": 297, "symmetry": "A2u", "relative_intensity": null, "raman_active": false, "kinetic_energy": "O 79%, Fe 20%", "motion": "bends GeO₄ groups"}, {"frequency_cm-1": 298, "symmetry": "A1g", "relative_intensity": null, "raman_active": true, "kinetic_energy": "O 100%", "motion": "bends GeO₄ groups"}, {"frequency_cm-1": 302, "symmetry": "T2g", "relative_intensity": null, "raman_active": true, "kinetic_energy": "O 92%", "motion": "turns GeO₄ groups"}, {"frequency_cm-1": 312, "symmetry": "T2u", "relative_intensity": null, "raman_active": false, "kinetic_energy": "O 46%, Fe 43%"}, {"frequency_cm-1": 326, "symmetry": "A2g", "relative_intensity": null, "raman_active": false, "kinetic_energy": "O 69%, Ge 23%", "motion": "bends GeO₄ groups"}, {"frequency_cm-1": 347, "symmetry": "A1u", "relative_intensity": null, "raman_active": false, "kinetic_energy": "O 94%", "motion": "bends GeO₄ groups"}, {"frequency_cm-1": 351, "symmetry": "T2g", "relative_intensity": null, "raman_active": true, "kinetic_energy": "O 70%, Ge 30%", "motion": "bends GeO₄ groups"}, {"frequency_cm-1": 351, "symmetry": "T2u", "relative_intensity": null, "raman_active": false, "kinetic_energy": "O 61%, Fe 34%"}, {"frequency_cm-1": 352, "symmetry": "A2u", "relative_intensity": null, "raman_active": false, "kinetic_energy": "O 51%, Fe 47%", "motion": "stretches Fe–O"}, {"frequency_cm-1": 356, "symmetry": "T1u", "relative_intensity": 57, "raman_active": false, "kinetic_energy": "O 84%", "motion": "bends GeO₄ groups"}, {"frequency_cm-1": 371, "symmetry": "T1g", "relative_intensity": null, "raman_active": false, "kinetic_energy": "O 86%", "motion": "bends GeO₄ groups"}, {"frequency_cm-1": 378, "symmetry": "T1u", "relative_intensity": 5, "raman_active": false, "kinetic_energy": "O 69%, Fe 16%", "motion": "stretches Fe–O"}, {"frequency_cm-1": 380, "symmetry": "Eu", "relative_intensity": null, "raman_active": false, "kinetic_energy": "O 71%, Fe 18%", "motion": "stretches Fe–O"}, {"frequency_cm-1": 389, "symmetry": "T2g", "relative_intensity": null, "raman_active": true, "kinetic_energy": "O 93%", "motion": "bends GeO₄ groups"}, {"frequency_cm-1": 397, "symmetry": "T1g", "relative_intensity": null, "raman_active": false, "kinetic_energy": "O 99%", "motion": "bends GeO₄ groups"}, {"frequency_cm-1": 406, "symmetry": "T2u", "relative_intensity": null, "raman_active": false, "kinetic_energy": "O 93%", "motion": "bends GeO₄ groups"}, {"frequency_cm-1": 412, "symmetry": "Eg", "relative_intensity": null, "raman_active": true, "kinetic_energy": "O 87%", "motion": "bends GeO₄ groups"}, {"frequency_cm-1": 412, "symmetry": "T1u", "relative_intensity": 40, "raman_active": false, "kinetic_energy": "O 56%, Fe 28%", "motion": "bends GeO₄ groups"}, {"frequency_cm-1": 431, "symmetry": "A2g", "relative_intensity": null, "raman_active": false, "kinetic_energy": "O 84%, Ge 16%", "motion": "bends GeO₄ groups"}, {"frequency_cm-1": 435, "symmetry": "Eu", "relative_intensity": null, "raman_active": false, "kinetic_energy": "O 95%", "motion": "bends GeO₄ groups"}, {"frequency_cm-1": 460, "symmetry": "T1g", "relative_intensity": null, "raman_active": false, "kinetic_energy": "O 91%", "motion": "bends GeO₄ groups"}, {"frequency_cm-1": 466, "symmetry": "Eg", "relative_intensity": null, "raman_active": true, "kinetic_energy": "O 88%", "motion": "bends GeO₄ groups"}, {"frequency_cm-1": 476, "symmetry": "Eu", "relative_intensity": null, "raman_active": false, "kinetic_energy": "O 74%", "motion": "bends GeO₄ groups"}, {"frequency_cm-1": 478, "symmetry": "T2g", "relative_intensity": null, "raman_active": true, "kinetic_energy": "O 94%", "motion": "bends GeO₄ groups"}, {"frequency_cm-1": 478, "symmetry": "T2u", "relative_intensity": null, "raman_active": false, "kinetic_energy": "O 81%", "motion": "bends GeO₄ groups"}, {"frequency_cm-1": 486, "symmetry": "A1g", "relative_intensity": null, "raman_active": true, "kinetic_energy": "O 100%"}, {"frequency_cm-1": 487, "symmetry": "T1u", "relative_intensity": 0, "raman_active": false, "kinetic_energy": "O 76%", "motion": "bends GeO₄ groups"}, {"frequency_cm-1": 491, "symmetry": "T2u", "relative_intensity": null, "raman_active": false, "kinetic_energy": "O 80%", "motion": "bends GeO₄ groups"}, {"frequency_cm-1": 506, "symmetry": "T2g", "relative_intensity": null, "raman_active": true, "kinetic_energy": "O 90%", "motion": "bends GeO₄ groups"}, {"frequency_cm-1": 548, "symmetry": "A1u", "relative_intensity": null, "raman_active": false, "kinetic_energy": "O 74%, Fe 17%", "motion": "bends GeO₄ groups"}, {"frequency_cm-1": 670, "symmetry": "T1u", "relative_intensity": 90, "raman_active": false, "kinetic_energy": "O 84%, Ge 16%", "motion": "stretches Ge–O antisymmetrically"}, {"frequency_cm-1": 676, "symmetry": "T1g", "relative_intensity": null, "raman_active": false, "kinetic_energy": "O 85%, Ge 15%", "motion": "stretches Ge–O antisymmetrically"}, {"frequency_cm-1": 679, "symmetry": "T2u", "relative_intensity": null, "raman_active": false, "kinetic_energy": "O 84%, Ge 16%", "motion": "stretches Ge–O antisymmetrically"}, {"frequency_cm-1": 684, "symmetry": "T2g", "relative_intensity": null, "raman_active": true, "kinetic_energy": "O 85%, Ge 15%", "motion": "stretches Ge–O antisymmetrically"}, {"frequency_cm-1": 699, "symmetry": "T1u", "relative_intensity": 100, "raman_active": false, "kinetic_energy": "O 85%", "motion": "stretches Ge–O antisymmetrically"}, {"frequency_cm-1": 711, "symmetry": "T2g", "relative_intensity": null, "raman_active": true, "kinetic_energy": "O 83%, Ge 17%", "motion": "stretches Ge–O antisymmetrically"}, {"frequency_cm-1": 721, "symmetry": "T2u", "relative_intensity": null, "raman_active": false, "kinetic_energy": "O 86%", "motion": "stretches Ge–O antisymmetrically"}, {"frequency_cm-1": 725, "symmetry": "Eu", "relative_intensity": null, "raman_active": false, "kinetic_energy": "O 82%, Ge 18%", "motion": "stretches Ge–O antisymmetrically"}, {"frequency_cm-1": 736, "symmetry": "Eg", "relative_intensity": null, "raman_active": true, "kinetic_energy": "O 82%, Ge 18%", "motion": "stretches Ge–O antisymmetrically"}, {"frequency_cm-1": 752, "symmetry": "T1g", "relative_intensity": null, "raman_active": false, "kinetic_energy": "O 92%", "motion": "stretches Ge–O"}, {"frequency_cm-1": 754, "symmetry": "T1u", "relative_intensity": 17, "raman_active": false, "kinetic_energy": "O 85%, Ge 15%", "motion": "stretches Ge–O antisymmetrically"}, {"frequency_cm-1": 761, "symmetry": "Eg", "relative_intensity": null, "raman_active": true, "kinetic_energy": "O 100%", "motion": "stretches Ge–O symmetrically"}, {"frequency_cm-1": 780, "symmetry": "Eu", "relative_intensity": null, "raman_active": false, "kinetic_energy": "O 97%", "motion": "stretches Ge–O symmetrically"}, {"frequency_cm-1": 785, "symmetry": "A2u", "relative_intensity": null, "raman_active": false, "kinetic_energy": "O 98%", "motion": "stretches Ge–O symmetrically"}, {"frequency_cm-1": 786, "symmetry": "T2u", "relative_intensity": null, "raman_active": false, "kinetic_energy": "O 97%", "motion": "stretches Ge–O symmetrically"}, {"frequency_cm-1": 792, "symmetry": "A1u", "relative_intensity": null, "raman_active": false, "kinetic_energy": "O 83%, Ge 17%", "motion": "stretches Ge–O antisymmetrically"}, {"frequency_cm-1": 795, "symmetry": "T1g", "relative_intensity": null, "raman_active": false, "kinetic_energy": "O 95%", "motion": "stretches Ge–O"}, {"frequency_cm-1": 807, "symmetry": "A1g", "relative_intensity": null, "raman_active": true, "kinetic_energy": "O 100%", "motion": "stretches Ge–O symmetrically"}, {"frequency_cm-1": 824, "symmetry": "A2g", "relative_intensity": null, "raman_active": false, "kinetic_energy": "O 86%", "motion": "stretches Ge–O antisymmetrically"}, {"frequency_cm-1": 835, "symmetry": "T2g", "relative_intensity": null, "raman_active": true, "kinetic_energy": "O 85%", "motion": "stretches Ge–O antisymmetrically"}]}, "ground_state": {"method": "r²SCAN+U", "program": "dft", "energy_above_hull_meV_per_atom": 16, "magnetic_order": "ferrimagnetic"}, "notes_on_the_results": {"notes": ["The second strongest line, at 670 cm⁻¹, is 90% as strong as the strongest, so a small error could make them change places.", "The Born charges, as means over directions and each element's atoms, are 2.57 for Mn, 3.87 for Fe, 3.48 for Ge and −2.16 for O. A line's dipole needn't follow from the mean Born charges, since their principal values run from −3.00 to −1.68 for O. A flat surface's strongest phonon polariton, at which the permittivity is −1, lies at 786 cm⁻¹."]}, "run_times": {"this_property": ["r²SCAN+U finite-difference Γ-point phonons with their ground state (80 atoms, 3×3×3 k-mesh, spin-polarised): 20 min on 16 vCPUs (Intel Xeon).", "r²SCAN+U single point with Berry-phase polarisation, 12 runs (80 atoms, 3×3×3 k-mesh, spin-polarised): 41 s to 2.9 min each on 16 vCPUs, summing to 25 min.", "HSE06 single point (80 atoms, 2×2×2 k-mesh, spin-polarised): 2.3 min on 16 vCPUs (Intel Xeon).", "HSE06 DFPT permittivity and Born charges with their ground state (80 atoms, 2×2×2 k-mesh, further k-points of its own for the field's response, spin-polarised): 19 min on 32 vCPUs (Intel Xeon).", "Together these used 23 vCPU-hours."]}}